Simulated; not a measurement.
{"formula": "SrTiO3", "space_group": "Pm-3m", "property": "the electronic and static permittivities, Born charges and optical vibrations at Γ", "method": {"name": "the dielectric response, starting from the crystal as relaxed in PBE+D3", "program": "our DFT code", "run_in": "PBE+D3", "as_run": ["Our DFT code calculated the response to a field and the vibrations at Γ by perturbation theory in PBE+D3, for the relaxed crystal."], "by_quantity": ["birefringence: PBE+D3, of the electrons alone, at long wavelengths; in size", "refractive index: PBE+D3, of the electrons alone, at long wavelengths"], "in_general": "Perturbation theory gives the electronic permittivity and, except in most magnets, the Born charges. Where it can't take the ground state's functional, another stands in. Harmonic vibrations give the ions' part. Against measurements, r²SCAN's electronic permittivity was typically 5% off (HSE06's 2%), at worst 31% high or 66% low, and the top frequency 3%. Across 120 crystals, r²SCAN's static permittivity was typically 4% off below 20, and 21% above. Our DFT code gives the electrons' response and force constants. A repeat uses VASP. Our own scripts take slopes where runs give only forces or Berry phases, impose symmetry and sum rules, find the modes, and apply Gonze and Lee's formulas."}, "notes": ["Our DFT code calculated the response to a field and the vibrations at Γ by perturbation theory in PBE+D3, for the relaxed crystal."], "caution": "Some of these results are doubtful; see the notes after them.", "structure": {"cell": {"a": 3.91}, "sites": [["Sr", "1a", 0, 0, 0], ["Ti", "1b", 0.5, 0.5, 0.5], ["O", "3c", 0, 0.5, 0.5]], "relaxed_in": "PBE+D3", "starting_structure": "a measured one from the Crystallography Open Database"}, "values": {"electronic_permittivity": 6.25, "static_permittivity": null, "refractive_index": 2.499, "birefringence": 0, "lowest_optical_vibration_at_Γ_in_cm⁻¹": -96, "highest_vibration_at_Γ_without_the_longitudinal_shift_in_cm⁻¹": 529, "highest_vibration_at_Γ_with_the_longitudinal_shift_in_cm⁻¹": 757}, "notes_on_the_results": {"notes": ["Electronic permittivity ε∞, with the ions held: 6.25. Well below the gap and above the vibrations, the mean gives a refractive index of 2.499.", "Born charges in e, as means over directions: Sr +2.55, Ti +7.32, O −3.29 (principal values −5.82, −2.03 and −2.03).", "The static permittivity is too unsure to count as a result. A vibration at Γ is imaginary, at 96i cm⁻¹, so in PBE+D3 the crystal would distort, unless zero-point motion or heat holds it. The ions' response holds only at a minimum. Moving the atoms along the vibration at 96i cm⁻¹ would lower the space group to P4mm, R3m or Amm2, or further, depending on how its components are combined. From the electrons and the real vibrations alone, the static permittivity would be 9.27.", "Optical vibrations at Γ, without the longitudinal shift, in cm⁻¹: 96i* (×3), 154* (×3), 233 (×3), 529* (×3). Those marked * are infrared-active. The lowest one's kinetic energy is 67% O and 28% Ti, and the highest one's 100% O. With the field that a long polar wave brings, the highest frequency in any direction is 757 cm⁻¹, and that vibration's kinetic energy is 79% O and 19% Ti."], "on_the_method": {"caveats": ["The static permittivity is too unsure to count as a result. A vibration at Γ is imaginary, at 96i cm⁻¹, so in PBE+D3 the crystal would distort, unless zero-point motion or heat holds it."]}}, "run_times": {"this_calculation": ["Our DFT code, PBE+D3 DFPT Γ-point phonons, permittivity and Born charges with their ground state (5 atoms, 256 k-points, 256-point k-mesh for the field's response in a reduced basis): 1.9 min on 4 vCPUs (Intel Xeon)."]}}